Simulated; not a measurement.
{"formula": "SrAl3AmO7", "space_group": "Cmm2", "property": "relaxed structure and formation energy", "method": {"name": "r²SCAN", "program": "dft", "known_error": "On compounds of Pa to Cm in our tests, with or without rVV10, it missed over 50 measured formation enthalpies by 0.07 to 0.08 eV per atom and 147 volumes by 2.2% on average."}, "notes": ["DFT took every step of the relaxation. No distortion of lower symmetry was looked for, except any that an order of spins or orbitals brings, so the crystal may be unstable against one.", "The values with spin–orbit coupling rest on a further run, with no atom moved and the spins started along c. All the others leave it out. With Pa to Cm we haven't tested the coupling's effect on the formation energy against measurement, and it can differ much between functionals and between programs.", "The hull is built from a list of measured and predicted phases of these elements, in the same method. Most of those were relaxed by a learned potential and then loosely by DFT, which in a few left the potential's cell as it was.", "In our tests the cohesive energies of Th to Cm missed by up to 1 eV per atom.", "The density takes Am's mass number as 243.", "A label such as Al1 counts that element's sites, in the structure's order.", "Our list of phases has no other structure of this formula, so none was compared.", "Nearly all the compounds of Am from which the hull is built are copies of like elements' compounds, so a missing competing phase is likelier than usual.", "A partly filled 5f shell has several states in r²SCAN, and a calculation can end in one that is up to 0.1 eV per atom above the lowest, with another gap and another ranking of the magnetic orders. In our tests against measurement, r²SCAN bound trivalent americium too weakly, by about 0.8 eV for each Am atom, and tetravalent by 0.4. So it can make americium divalent where it really isn't.", "The moments on americium are the spins alone, without the orbital moment. In trivalent americium, the usual kind, the orbital moment cancels the spin, so americium may really have no moment.", "Americium has no stable isotope, so this crystal is radioactive.", "Its gap is called direct or indirect in the zone of the magnetic cell, which is twice as large as the crystal's primitive cell and folds its bands. r²SCAN puts the filled 5f levels of americium too high and the empty ones too low, so the real gap may be much wider than r²SCAN's, as it was by 1.5 to 2 eV in our tests of three dioxides.", "Its band edges weren't searched for again with spin–orbit coupling, so its gap with that may be too wide. Its two gaps alone don't show whether spin–orbit coupling has inverted the bands.", "With spin–orbit coupling a gap in r²SCAN is usually too narrow, unless the bands are inverted, so it needn't be nearer the real one than the gap without.", "r²SCAN can choose the wrong magnetic order, or give one to a crystal that really has none."], "structure": {"cell": {"a": 11.062, "b": 11.134, "c": 5.19}, "sites": [["Sr", "4e", 0, 0.1615, 0], ["Al", "4c", 0.25, 0.25, 0.4942], ["Al", "4d", 0.1461, 0, 0.5298], ["Al", "4e", 0, 0.3584, 0.4528], ["Am", "4d", 0.3382, 0, 0.9782], ["O", "2a", 0, 0, 0.6494], ["O", "2b", 0, 0.5, 0.3052], ["O", "4d", 0.1548, 0, 0.1968], ["O", "4e", 0, 0.3697, 0.7879], ["O", "8f", 0.1254, 0.2903, 0.3054], ["O", "8f", 0.2164, 0.1233, 0.6871]], "relaxed_in": "r²SCAN", "before_relaxation": {"source": "a guess, made by putting other elements into another crystal's structure, with its cell estimated from like compounds, by learned potentials and a fit to DFT's volumes", "space_group": "Cmm2", "cell": {"a": 11.047, "b": 11.076, "c": 5.178}, "sites": [["Sr", "4e", 0, 0.162, 0], ["Al", "4c", 0.25, 0.25, 0.4941], ["Al", "4d", 0.1466, 0, 0.5296], ["Al", "4e", 0, 0.3601, 0.4493], ["Am", "4d", 0.3385, 0, 0.9757], ["O", "2a", 0, 0, 0.6513], ["O", "2b", 0, 0.5, 0.2902], ["O", "4d", 0.1559, 0, 0.1958], ["O", "4e", 0, 0.3724, 0.7855], ["O", "8f", 0.1264, 0.2927, 0.3016], ["O", "8f", 0.2176, 0.123, 0.6894]]}}, "values": {"formation_energy_eV_per_atom": -3.306, "energy_above_hull_meV_per_atom": 13, "cohesive_energy_eV_per_atom": 6.2, "band_gap_eV": 0.81, "gap_is_direct": true, "least_direct_gap_eV": 0.81, "density_g_per_cm3": 5.44, "volume_Å3_per_atom": 13.32, "magnetic_order": "antiferromagnetic", "kind_of_order_is_decided_in_this_method": true, "net_moment_μB_per_formula_unit": 0.0, "formation_energy_with_spin_orbit_eV_per_atom": -3.317, "band_gap_with_spin_orbit_eV": 0.52, "dimensions_of_bonding": 3, "is_polar": true, "nearest_neighbours_Å": {"Al–O": 1.73, "Am–O": 2.32, "Sr–O": 2.55}, "neighbours": {"Sr": "8 O at 2.55 to 2.92 Å", "Al1, Al2 and Al3": "4 O at 1.73 to 1.78 Å [AlO₄ tetrahedron, angles 101 to 118°]", "Am": "8 O (6 at 2.32 to 2.51 and 2 at 2.92 Å)", "O1": "2 Al at 1.73 Å (138° apart) and 2 Sr at 2.56 Å", "O2": "2 Al at 1.75 Å (128° apart) and 2 Am at 2.47 Å", "O3": "1 Al at 1.73 Å, 1 Am at 2.32 Å and 2 Sr at 2.68 Å", "O4": "1 Al at 1.74 Å, 2 Am at 2.51 Å and 1 Sr at 2.57 Å", "O5": "2 Al at 1.75 and 1.76 Å (119° apart), 1 Sr at 2.55 Å and 1 Am at 2.92 Å", "O6": "2 Al at 1.77 and 1.78 Å (117° apart), 1 Am at 2.45 Å and 1 Sr at 2.92 Å"}, "shortest_distances_of_other_pairs_Å": {"Al–Al": 3.02, "Al–Am": 3.15, "Sr–Al": 3.21, "Am–Am": 3.58, "Sr–Sr": 3.6}, "lowest_mixture_of_other_formulas": [{"formula": "SrAl2O4", "space_group": "P2_1", "share_of_atoms": 0.583, "formation_energy_eV_per_atom": -3.323, "structure_is_from": "the Materials Project"}, {"formula": "AlAmO3", "space_group": "Pnma", "share_of_atoms": 0.417, "formation_energy_eV_per_atom": -3.312, "structure_is_by_analogy": true}], "energy_above_that_mixture_meV_per_atom": 13}, "notes_on_the_results": {"notes": ["Through its 8 O, Sr shares a face with 1 Sr, edges with 3 Al and 4 Am, and corners with 7 Al. Through its 4 O, Al1 shares corners with 4 Sr, 4 Al (Al–O–Al 117 to 119°) and 4 Am. Through its 4 O, Al2 shares edges with 2 Sr and 1 Am, and corners with 2 Sr, 3 Al (Al–O–Al 117 to 138°) and 1 Am. Through its 4 O, Al3 shares edges with 1 Sr and 2 Am, and corners with 1 Sr, 3 Al (Al–O–Al 119 to 128°) and 2 Am. Through its 8 O, Am shares a face with 1 Am, edges with 4 Sr and 3 Al, and corners with 7 Al.", "The formation energy is relative to fcc Sr (ferromagnetic in r²SCAN, unlike the real metal; the moments lower that metal by about 8 meV per Sr atom), fcc Al, distorted double hcp Am (antiferromagnetic in r²SCAN, unlike the real metal) and O₂ molecules.", "The relaxed crystal is itself among the listed phases, one built by analogy with a form of SrSmAl₃O₇."]}, "run_times": {"relaxation_and_ground_state": ["r²SCAN single point, 2 runs (24 atoms, spin-polarised): 99 s (54 k-points, light settings) and 1.7 min (24 k-points) on 4 vCPUs (Intel Xeon).", "r²SCAN single point, 14 runs (spin-polarised): from 28 s (48 atoms, 32 k-points, light settings) to 3.1 min (48 atoms, 64 k-points) on 16 vCPUs (Intel Xeon), summing to 14 min.", "r²SCAN relaxation (24 atoms, 54 k-points, spin-polarised, 8 steps): 3.7 min on 16 vCPUs (Intel Xeon).", "r²SCAN single point with band energies, 3 runs (48 atoms, spin-polarised): from 1.9 min (24 k-points, bands at 11 k-points) to 8.4 min (64 k-points, bands at 78 k-points) on 16 vCPUs (Intel Xeon), summing to 15 min.", "r²SCAN+SOC single point with band energies (48 atoms, 24 k-points, bands at 11 k-points): 15 min on 16 vCPUs (Intel Xeon).", "Together these used 13 vCPU-hours."]}}